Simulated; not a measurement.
{"formula": "YCo4Ge", "space_group": "Cmmm", "property": "Bader charges", "method": {"name": "r²SCAN, with Bader's analysis of the density", "program": "our DFT code", "known_error": "In our tests on over 100 crystals, our DFT code's and VASP's mean charges of an element differed by 0.01 e in the median, and by about 0.3 e at most, in perchlorates, where our DFT code's match a calculation with all the electrons."}, "notes": ["Sites are numbered by element in the order of the structure's list, and are given only where an element's atoms differ by 0.05 e or more.", "A Bader charge is not an oxidation state: in a salt it's usually smaller, and in an alloy it also counts how the atoms share the space.", "Our own script averages the atoms' charges, and gives any maximum of the density on a bond between two like atoms of a non-metal or metalloid to those atoms.", "Electrons between the atoms, as in an electride, count as an atom's unless the density has a maximum there.", "The remaining notes are on the crystal's structure and ground state.", "r²SCAN puts the magnetic metals Cr, Fe and Co too low in energy beside many of their compounds, so one that has been made can seem unstable, most of all where that element is among its competing phases.", "r²SCAN can give a metal moments that are too large, or that the real one lacks, and can choose the wrong order."], "values": {"mean_charges_e": {"Y": 1.69, "Co": -0.25, "Ge": -0.67}, "charges_of_unlike_sites_e": {"Co1": -0.22, "Co2": -0.29}, "mean_basin_volumes_Å3": {"Y": 14.5, "Co": 13.4, "Ge": 18.7}}, "structure": {"cell": {"a": 4.893, "b": 8.897, "c": 3.987}, "sites": [["Y", "2a", 0, 0, 0], ["Co", "4f", 0.25, 0.25, 0.5], ["Co", "4i", 0, 0.3145, 0], ["Ge", "2c", 0.5, 0, 0.5]], "relaxed_in": "r²SCAN", "starting_structure": "a calculated one from the Alexandria database"}, "ground_state": {"method": "r²SCAN", "program": "our DFT code", "energy_above_hull_meV_per_atom": 95, "magnetic_order": "antiferromagnetic"}, "run_times": {"this_property": ["Our DFT code, r²SCAN single point with Bader charges (12 atoms, 504 k-points, spin-polarised): 21 s on 16 vCPUs (AMD EPYC)."]}}